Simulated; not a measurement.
{"formula": "BaAlGe", "space_group": "P2_13", "property": "electric field gradients and quadrupole couplings", "method": {"name": "r²SCAN", "program": "dft", "known_error": "In our tests on 74 crystals, none a known magnet or with a U, 83 quadrupole couplings lay typically 10% from the measured ones, but small ones can be far off, and in four salts with nearly degenerate d orbitals Fe's Mössbauer splittings were mostly 1.6 to 3 times too large."}, "notes": ["The gradients are for atoms at rest. Vzz is the tensor's principal value of largest size. A coupling is the size of eQVzz/h, for the isotope's tabulated quadrupole moment Q (Stone, IAEA, INDC(NDS)-0833, 2021)."], "caution": "Some of these results are doubtful; see the notes after them.", "values": {"sites": {"Ba": {"Vzz_1e21_V_per_m2": 2.61, "asymmetry": 0.2, "isotope": "137Ba", "quadrupole_coupling_size_MHz": 14.9, "highest_NQR_line_MHz": 7.51}, "Al": {"Vzz_1e21_V_per_m2": 1.31, "asymmetry": 0.18, "Vzz_axis": "along ⟨111⟩", "isotope": "27Al", "quadrupole_coupling_size_MHz": 4.63, "highest_NQR_line_MHz": 1.38}, "Ge": {"Vzz_1e21_V_per_m2": -6.66, "asymmetry": 0.04, "isotope": "73Ge", "quadrupole_coupling_size_MHz": 31.6, "highest_NQR_line_MHz": 5.26}}}, "structure": {"cell": {"a": 7.018}, "sites": [["Ba", "4a", 0.1057, 0.1057, 0.1057], ["Al", "4a", 0.4109, 0.4109, 0.4109], ["Ge", "4a", 0.8241, 0.8241, 0.8241]], "relaxed_in": "r²SCAN", "starting_structure": "a calculated one from the Alexandria database"}, "ground_state": {"method": "r²SCAN", "program": "dft", "energy_above_hull_meV_per_atom": 84, "magnetic_order": "antiferromagnetic"}, "notes_on_the_results": {"notes": ["By Löwdin's projections, Al's p orbital along the axis of Vzz holds 0.70 electrons, and the two across it 0.67 each on average. These counts move charge from anions to cations, so they compare only between sites with like neighbours, and to about 0.03 electron. In our tests an imbalance of under 0.2 electron followed the gradient poorly.", "At Ba and Ge, a coarser mesh of k-points may change the gradient by up to a quarter, or by 0.04 × 10²¹ V/m² where it is small.", "The gradients are those of the magnetic state, whose order, uneven filling of the orbitals or slight distortion can give a site a gradient or an asymmetry that the structure's symmetry forbids. Where it makes a site's atoms differ, the largest is given. Vzz runs from +1.12 to +1.31 at Al and from +2.21 to +2.61 at Ba. An NQR line leaves out the hyperfine field of that order, which would split it.", "The remaining notes are on the crystal's structure and ground state.", "The crystal lies 84 meV per atom above another structure of this formula, one built by analogy with a form of BaGaGe, in space group P6_3/mmc.", "Another structure of this formula, one from the Materials Project in space group P-6m2, lies 82 meV per atom below the crystal.", "Only some starts reach its moments, and DFT often gives such a metal moments that the real one lacks, so this one's may not be real.", "In its magnetic order, a distortion strains the crystal by up to 0.4% and shifts atoms by up to 0.02 Å, which is averaged out in the structure that is given."]}, "run_times": {"this_property": ["r²SCAN single point with electric field gradients, 2 runs (24 atoms, spin-polarised): 98 s (128 k-points) and 5.0 min (288 k-points) on 16 vCPUs (Intel Xeon).", "r²SCAN single point (24 atoms, 128 k-points, spin-polarised): 2.4 min on 16 vCPUs (Intel Xeon).", "Together these used 2.4 vCPU-hours."]}}